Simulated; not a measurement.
{"formula": "Ni3PdAl4", "space_group": "P4/mmm", "property": "Bader charges", "method": {"name": "r²SCAN, with Bader's analysis of the density", "program": "our DFT code", "known_error": "In our tests on over 100 crystals, our DFT code's and VASP's mean charges of an element differed by 0.01 e in the median, and by about 0.3 e at most, in perchlorates, where our DFT code's match a calculation with all the electrons."}, "notes": ["Sites are numbered by element in the order of the structure's list, and are given only where an element's atoms differ by 0.05 e or more.", "A Bader charge is not an oxidation state: in a salt it's usually smaller, and in an alloy it also counts how the atoms share the space.", "Our own script averages the atoms' charges, and gives any maximum of the density on a bond between two like atoms of a non-metal or metalloid to those atoms.", "Electrons between the atoms, as in an electride, count as an atom's unless the density has a maximum there."], "structure": {"cell": {"a": 4.11, "c": 5.872}, "sites": [["Ni", "1a", 0, 0, 0], ["Ni", "1b", 0, 0, 0.5], ["Ni", "1c", 0.5, 0.5, 0], ["Pd", "1d", 0.5, 0.5, 0.5], ["Al", "4i", 0, 0.5, 0.2392]], "relaxed_in": "r²SCAN", "starting_structure": "a calculated one from the Alexandria database"}, "values": {"mean_charges_e": {"Ni": -1.7, "Pd": -2.25, "Al": 1.83}, "charges_of_unlike_sites_e": {"Ni1": -1.95, "Ni2": -1.32, "Ni3": -1.82}, "mean_basin_volumes_Å3": {"Ni": 17.5, "Pd": 22.2, "Al": 6.1}}, "ground_state": {"method": "r²SCAN", "program": "our DFT code", "energy_above_hull_meV_per_atom": 33, "magnetic_order": "none"}, "run_times": {"this_property": ["Our DFT code, r²SCAN single point with Bader charges (8 atoms, 864 k-points): 36 s on 4 vCPUs (AMD EPYC)."]}}